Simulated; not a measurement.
{"formula": "CuRuO3F", "space_group": "P-1", "property": "refractive index and optical absorption", "method": {"name": "r²SCAN by independent particles, moved to HSE06's gap, without excitons, local fields, phonons or spin–orbit coupling", "program": "dft", "known_error": "We have no test on magnets, and in our tests on 54 other crystals with direct gaps over 1.2 eV, it missed the refractive index measured below the gap by 3% on average."}, "notes": ["The onsets share the error of HSE06's gap. In our tests on 44 magnetic insulators of 3d metals, HSE06 missed the measured gap, mostly an edge of absorption, by 0.7 eV on average, and was usually too wide.", "The remaining notes are on the crystal's structure and ground state.", "r²SCAN binds monovalent Cu in oxides too weakly against divalent Cu and the metal, by about 0.1 eV for each Cu atom in our test against measurement. So it makes Cu₂O unstable against CuO and Cu, though the real one is stable.", "r²SCAN can choose the wrong magnetic order, or give one to a crystal that really has none."], "caution": "Some of these results are doubtful; see the notes after them.", "values": {"refractive_index_at_long_wavelengths": 2.75, "electronic_permittivity": 7.57, "refractive_index_at_589_nm": 3.25, "refractive_index_at_589_nm_by_polarisation": {"at 20° from b": 2.89, "at 24° from a": 3.37, "at 15° from c": 3.48}, "birefringence_at_long_wavelengths": 0.399, "birefringence_at_589_nm": 0.587, "abbe_number": null, "onset_of_direct_absorption_at_1_per_μm_eV": 2.28, "onset_above_band_gap_eV": 0.33, "onset_of_direct_absorption_at_10_per_μm_eV": 2.54, "direct_absorption_at_589_nm_per_μm": 0, "efficiency_of_an_ideal_solar_cell_0.5_μm_thick_by_direct_absorption_percent": 13.9}, "structure": {"cell": {"a": 3.782, "b": 6.406, "c": 6.392, "alpha": 63.68, "beta": 85.61, "gamma": 81.61}, "sites": [["Cu", "2i", 0.2151, 0.3464, 0.2058], ["Ru", "2i", 0.2438, 0.1631, 0.7926], ["O", "2i", 0.189, 0.4054, 0.886], ["O", "2i", 0.2446, 0.9108, 0.146], ["O", "2i", 0.2664, 0.3514, 0.489], ["F", "2i", 0.3354, 0.8726, 0.7289]], "relaxed_in": "r²SCAN", "starting_structure": "a calculated one from the Open Quantum Materials Database"}, "ground_state": {"method": "r²SCAN", "program": "dft", "energy_above_hull_meV_per_atom": 83, "magnetic_order": "antiferromagnetic"}, "notes_on_the_results": {"notes": ["Every transition is moved up by 1.67 eV, which makes the least direct gap 2.28 eV, as in HSE06. The band gap in HSE06 is 1.95 eV, and without phonons nothing is absorbed between the two.", "The transition across r²SCAN's least direct gap is weak: its Kane energy 2|p|²/m is 0.07 eV, as a mean over polarisations. No transition at that point up to 3.0 eV higher has a mean Kane energy of 1 eV.", "Some polarisation reaches 1 per μm at 2.28 eV, and at 2.46 eV all of them do, a spread of 0.18 eV. The first polarisation lies at 37° from c and the last at 11° from b, 88° apart.", "Up to 9 eV, the mean ε₂, smoothed by 0.1 eV, has peaks of 10 at 3.3 eV, 6.7 at 4.6 eV and 5.6 at 6.1 eV.", "The mean index rises by 0.7270 from 656 to 486 nm, for an Abbe number of 3.1, which doesn't count, since the crystal absorbs at or near those wavelengths.", "Sunlight (AM1.5G) offers 15.8 mA/cm² above the band gap of 1.95 eV, of which a film 500 nm thick on a mirror, with no reflection at its front, absorbs 9.3 by direct transitions. With only the radiative loss of a perfect absorber with that gap, a film's efficiency would be 13.9%. With so indirect a gap a real film also absorbs with a phonon's help, as silicon does, and could be far more efficient. That is as uncertain as the absorption near the edge.", "The shift exceeds the gap that it corrects, so the strength of the absorption near the edge is uncertain. Where that absorption is strong, the index is uncertain too, even at long wavelengths. In a magnet one shift for all transitions is crude, and those within an ion's own shell, which colour many such crystals, are missing.", "The remaining notes are on the crystal's structure and ground state.", "Without a U, the gap in r²SCAN of a compound with moments on an open d shell can be several times too narrow.", "The ground state leaves out spin–orbit coupling, which is strong on Ru, and can change or remove the moments, and with them the order and any gap."]}, "run_times": {"this_property": ["HSE06 single point with band energies (24 atoms, 36 k-points, bands at 9 k-points, spin-polarised): 66 s on 16 vCPUs (AMD EPYC).", "r²SCAN single point with independent-particle optics (24 atoms, 180 k-points, 204 bands, k·p interpolation between the k-points, spin-polarised): 2.7 min on 16 vCPUs (AMD EPYC).", "r²SCAN single point with independent-particle optics (24 atoms, 180 k-points, 1 k-point for the optics, 50 empty bands, spin-polarised): 72 s on 16 vCPUs (AMD EPYC).", "Together these used 79 vCPU-minutes."]}}